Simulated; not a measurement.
{"formula": "RbTl3Cr2Cl9", "space_group": "P-3m1", "property": "effective masses", "method": {"name": "r²SCAN+U+rVV10 without spin–orbit coupling or phonons, as the bare bands' conductivity masses, averaged over each edge's carriers at 300 K", "program": "The DFT code and BoltzTraP2 26.3.1"}, "notes": ["A carrier's mass is the harmonic mean over directions.", "The distance to the next band is the least at one k-point, among the states within 0.1 eV of the edge.", "The masses are averaged over magnetic domains.", "A density-of-states mass is that of one band with both spins which would hold as many carriers.", "The moments are held in their order, which a real crystal may have lost at 300 K. Another order, even of nearly the same energy, can halve or double a heavy mass.", "These masses can depend strongly on the U, and with the same U two codes differed by a quarter in one of our tests. Real carriers in such a crystal may hop as small polarons, which are left out.", "The remaining notes are on the crystal's structure and ground state.", "In our tests on five chlorides and bromides, the gap in r²SCAN with a U was up to 1.5 eV too narrow.", "r²SCAN+U+rVV10 can choose the wrong magnetic order, or give one to a crystal that really has none."], "caution": "Some of these results are doubtful; see the notes after them.", "values": {"electron_mass_mₑ": 1.2, "electron_masses_by_direction_mₑ": {"in the ab plane": 0.95, "along c": 2.6}, "electron_density_of_states_mass_mₑ": 1.0, "effective_density_of_conduction_states_at_300_K_per_cm3": 2.6e+19, "conduction_bottom_at": "L", "distance_to_the_next_conduction_band_of_its_spin_eV": 0.13, "distance_to_the_conduction_bottom_of_the_other_spin_eV": 1.74, "hole_mass_mₑ": 3.1, "hole_masses_by_direction_mₑ": {"in the ab plane": 2.6, "along c": 5.4}, "hole_density_of_states_mass_mₑ": 2.9, "effective_density_of_valence_states_at_300_K_per_cm3": 1.2e+20, "valence_top_at": "L", "distance_to_the_next_valence_band_of_its_spin_eV": 1.47, "distance_to_the_valence_top_of_the_other_spin_eV": 2.13}, "structure": {"cell": {"a": 6.937, "c": 10.396}, "sites": [["Rb", "1a", 0, 0, 0], ["Tl", "1b", 0, 0, 0.5], ["Tl", "2d", "1/3", "2/3", 0.2533], ["Cr", "2d", "1/3", "2/3", 0.6449], ["Cl", "3f", 0.5, 0, 0.5], ["Cl", "6i", 0.1694, 0.8306, 0.766]], "relaxed_in": "r²SCAN+U+rVV10 (U = 1 eV on Cr)", "starting_structure": "a calculated one from the Alexandria database"}, "ground_state": {"method": "r²SCAN+U+rVV10", "program": "dft", "energy_above_hull_meV_per_atom": 65, "magnetic_order": "ferromagnetic", "kind_of_order_is_decided_in_this_method": false}, "notes_on_the_results": {"notes": ["The gap of these bands, 0.29 eV, is well under HSE06's, 0.50, but HSE06 can overstate the gaps of such compounds, so either may be the nearer.", "The real crystal may be a metal, without these band edges.", "The remaining notes are on the crystal's structure and ground state.", "The magnetic order is undecided, since the lowest states are too close to rank with confidence.", "In its magnetic order, a distortion strains the crystal by up to 1.1% and shifts atoms by up to 0.06 Å, which is averaged out in the structure that is given."], "on_the_method": {"known_error": "We have no test on magnets or on bands as narrow as its holes', whose masses depend strongly on the functional and the U, and whose real carriers often hop as small polarons."}}, "run_times": {"this_property": ["r²SCAN+U+rVV10 single point with band energies, 6 runs (15 atoms, 96 k-points, spin-polarised): from 38 s (bands at 39 k-points) to 1.7 min (bands at 320 k-points) on 16 vCPUs (Intel Xeon), summing to 6.0 min.", "BoltzTraP2, band interpolation and Boltzmann transport (15 atoms, 3 bands, 621 irreducible k-points): 16 s on 4 vCPUs (AMD EPYC).", "Together these used 97 vCPU-minutes."]}}